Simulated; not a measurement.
{"formula": "ZrO2", "space_group": "P2_1/c", "property": "point defect", "of": {"defect": "Cl on O's site", "site": ["O", "4e", 0.4313, 0.1674, 0.6551]}, "method": {"name": "r²SCAN supercell at one k-point, searched from several starting structures in PBEsol, corrected for its size, and set against HSE06's band edges, with the energies of the states that are stable or nearly so from a larger supercell of 144 atoms", "program": "VASP 6.6.1, with our DFT code for the band edges and the permittivity, and pydefect 0.10.1 for the correction", "known_error": "Twenty donors' levels were 0.15 eV from measured ones on average, but the seven deeper than 0.1 eV were 0.4 off and the worst 1.4; formation energies were 0.5 eV off for Schottky and Frenkel pairs, nearly all in halides, and a like calculation of neutral oxygen vacancies was 0.8 eV off; those tests had no larger supercell."}, "notes": ["Only the nearest neighbours are listed, so longer bonds may be left out. An element's sites are numbered in the order in which the structure lists them. HSE06 often makes so wide a gap too narrow, by a few tenths of an eV or, in the widest, by over 2 eV, so levels may lie further from one edge or both than is given, and one just inside the true gap may be missed. The edges' error also passes into the formation energies of charged states, and of those with a shallow or localised carrier.", "The remaining notes are on the crystal's structure and ground state.", "The gap in r²SCAN is typically 20 to 30% too narrow, by our tests."], "values": {"host_band_gap_eV": 5.21, "stable_charges": [1, 0], "further_charges_may_be_stable": true, "transition_levels": [{"charges": "+1/0", "above_valence_band_eV": 4.81, "below_conduction_band_eV": 0.4, "kind": "electron localised at the defect"}], "formation_energy_with_fermi_level_at_valence_band_top_eV": {"+1": -1.96, "0": 2.85, "-1": 8.05}, "formation_energy_with_fermi_level_in_mid_gap_eV": 0.64, "growth_for_these_energies": {"favours_the_defect": "most", "chemical_potentials_from_elements_at_0_K_eV": {"Cl": -2.75, "O": -5.42}, "in_equilibrium_with": ["solid ZrCl₂ from the Materials Project"]}, "unpaired_electrons": {"+1": 0, "0": 1}, "capture_of_a_carrier": {"charge_before": 0, "captures": "hole", "zero_phonon_line_eV": 4.81, "relaxation_energy_eV": 0.73, "mean_phonon_energy_meV": 67, "huang_rhys_factor": 10.9, "classical_barrier_to_nonradiative_capture_eV": 5.73, "emission_peak_if_radiative_eV": 4.08, "emission_width_at_300_K_eV": 0.56}}, "structure": {"cell": {"a": 5.154, "b": 5.225, "c": 5.332, "beta": 99.41}, "sites": [["Zr", "4e", 0.2239, 0.0422, 0.2903], ["O", "4e", 0.0503, 0.7427, 0.5222], ["O", "4e", 0.4313, 0.1674, 0.6551]], "relaxed_in": "r²SCAN", "starting_structure": "a measured one from the Crystallography Open Database"}, "ground_state": {"method": "r²SCAN", "program": "our DFT code", "energy_above_hull_meV_per_atom": 0, "magnetic_order": "none"}, "notes_on_the_results": {"notes": ["Charges from +1 to −1 were calculated, in a supercell of 72 atoms whose images lie 9.6 Å apart. There, at one mean-value k-point, away from Γ, VASP relaxed 24 defect structures with PBEsol, and then, with r²SCAN, the best at each charge that the defect held. A relaxation stops, often at its first step in the second functional, once it is predicted to gain under 4 meV more in the first or 8 meV in the second, and that gain is counted. One that runs out of steps may have up to 50 meV left. The size correction (after Kumagai and Oba) uses a static permittivity of 17 to 23 by axis. Each of two sites of O had its own search through the charges. The numbers here are for the site O2, on which the defect costs least in r²SCAN, to within 0.05 eV, at a charge of 0.", "Aligned by the mean electrostatic potential, HSE06's valence-band top lies 0.70 eV below r²SCAN's, and its conduction-band bottom 0.36 eV above r²SCAN's, whose gap is 4.15 eV with the supercell's settings. Unless it is said below, a deep level stays put while those edges move, so its depth changes by that edge's shift.", "With r²SCAN, VASP also relaxed the states that are stable or nearly so in a larger supercell, of 144 atoms whose images lie 12.5 Å apart, and corrected them likewise. That changed their energies by +0.01 eV at +1, +0.02 eV at 0, +0.02 eV at 0 with the electron trapped and +0.03 eV at −1. The results include those changes, while the structures, the relaxation that follows a capture and any other state's energy are the first cell's. Counting from the valence-band top, the first cell alone gave (+1/0) at 4.79 eV; (0/−1) unsettled at 5.20 eV.", "At the level (+1/0) the electron is localised on a single Zr (one with 1 Cl and 6 O neighbours). Its energy is taken from the orbital that it fills, in the distorted cell with that orbital empty, since r²SCAN would spread it out, and moves with the conduction-band bottom from r²SCAN to HSE06. It isn't known whether the defect can turn negative, since no starting structure put a second electron into the first one's distortion.", "At a charge of +1, it has 3 Zr at 2.43 to 2.63 Å and 6 O at 2.63 to 2.96 Å, where O had 3 Zr at 2.05 to 2.16 Å and 4 O at 2.55 to 2.97 Å, and lies 0.7 Å off the site. At a charge of 0 the defect has the localised electron. 53% of its orbital is on one Zr, with 14% on another Zr nearby. The first Zr's 6 bonds to O, of 2.03 to 2.33 Å, change by between −0.01 and +0.09 Å, and its bond to Cl, of 2.43 Å, shortens by 0.02 Å.", "At a charge of −1 it or the atoms near it can rearrange, but the best such structure that was found misses being stable by 0.00 eV where it comes nearest: it has 4 Zr at 2.40 to 2.85 Å and 5 O at 2.54 to 2.85 Å, where O had 3 Zr at 2.05 to 2.16 Å and 2 O at 2.58 to 2.96 Å, and lies 1.0 Å off the site.", "At a charge of 0 the defect can capture a hole from the valence-band top, which frees 4.81 eV. The atoms then move, by 1.6 amu^½ Å in mass-weighted distance, and give 0.73 eV to phonons, so the emission peaks at 4.08 eV. Of that relaxation, 0.30 eV is the correction for the cell's size, mostly for the ions' polarisation beyond it. The motion and its forces are only those within the cell. By the forces that set off that motion, the phonons' mean energy is 67 meV, and so the Huang–Rhys factor is 11. That makes the band 0.52 eV wide at half its height in the cold, and 0.56 eV at 300 K. The two states' parabolas cross 5.7 eV up, which is the classical barrier to capture without light. Any error in HSE06's gap passes into these energies. Stiff modes rule the phonons' mean energy, so the Huang–Rhys factor is a lower bound. The hole is taken from its band's edge, though by this method it first traps itself in this crystal, by 0.38 eV, which would lower the zero-phonon line by as much. In our tests in GaN, this method's emission peaks were 0.15 to 0.9 eV too low.", "The levels on the other site are only for information, and are from r²SCAN's energies in the first supercell, counted from HSE06's valence-band top. On O1 it costs 0.82 eV more in mid-gap, and has (+1/0) at 4.62 eV.", "Cl₂ and O₂ are taken as no richer than at 1000 K and 1 bar, and all else is at 0 K. With the Fermi level less than 1.96 eV above the valence-band top its energy is below zero, so it would form until it had pushed the Fermi level back."]}, "run_times": {"this_property": ["Our DFT code, r²SCAN single point (12 atoms, 72 k-points): 8 s on 4 vCPUs (AMD EPYC).", "Our DFT code, HSE06 single point with band energies (12 atoms, 40 k-points, bands at 5 k-points): 29 s on 16 vCPUs (AMD EPYC).", "Our DFT code, r²SCAN single point with band energies (12 atoms, 126 k-points, bands at 4 k-points): 7 s on 4 vCPUs (AMD EPYC).", "Our DFT code, r²SCAN DFPT Γ-point phonons, permittivity and Born charges with their ground state (12 atoms, 72 k-points, further k-points of its own for the field's response): 28 s on 16 vCPUs (Intel Xeon).", "pydefect, finite-size charge corrections, 39 runs: 2 to 4 s each on 4 vCPUs, summing to 96 s.", "Its runs, timed or not, include those on the perfect crystal, and any on an element, but not those behind its hull of competing phases."]}}